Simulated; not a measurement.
{"formula": "Cu2VS4", "space_group": "P-42m", "property": "band gap", "method": {"name": "HSE06, without phonons or spin–orbit coupling", "program": "dft", "known_error": "In our tests HSE06 and r²SCAN disagreed on which magnets are half-metals, as on Co₂MnSi and Co₂FeSi, and we have no test of one spin's gap against measurement."}, "notes": ["HSE06 exaggerates a metal's splitting of the spins, and can make a half-metal of one that really has no such gap, or no moments.", "The calculation keeps the crystal's symmetry, so it could miss a gap that needs orbitals or charges to order, or atoms to pair."], "caution": "Some of these results are doubtful; see the notes after them.", "structure": {"cell": {"a": 5.368, "c": 4.955}, "sites": [["Cu", "2e", 0.5, 0, 0], ["V", "1a", 0, 0, 0], ["S", "4n", 0.236, 0.236, 0.2475]], "relaxed_in": "r²SCAN+rVV10", "starting_structure": "a calculated one from the Alexandria database"}, "values": {"band_gap_eV": 0.0, "sizes_of_the_largest_moments_within_atomic_spheres_μB": {"Cu": 0.17, "V": 0.15, "S": 0.13}}, "ground_state": {"method": "r²SCAN+rVV10", "program": "dft", "energy_above_hull_meV_per_atom": 99, "band_gap_eV": 0.0, "magnetic_order": "ferromagnetic", "kind_of_order_is_decided_in_this_method": false}, "notes_on_the_results": {"notes": ["It is a half-metal in HSE06: the majority spin has a gap of 2.28 eV, with the Fermi level about 0.2 eV above the gap's lower edge.", "In r²SCAN+rVV10 it isn't a half-metal.", "HSE06's run for the gap ends with other moments than the ground state's: the net moment per formula unit goes from 0.67 to 1.00 μB.", "The remaining notes are on the crystal's structure and ground state.", "The magnetic order is undecided, since the lowest states are too close to rank with confidence. DFT often gives a metal weak moments that the real one lacks, so this one's may not be real."]}, "run_times": {"this_property": ["HSE06 single point with band energies (7 atoms, 108 k-points, bands at 6 k-points, spin-polarised): 49 s on 16 vCPUs (AMD EPYC).", "PBEsol+U single point (7 atoms, 3×3×3 k-mesh, spin-polarised): 6 s on 4 vCPUs (AMD EPYC).", "HSE06 single point (7 atoms, 108 k-points, spin-polarised): 51 s on 16 vCPUs (AMD EPYC).", "Together these used 27 vCPU-minutes."]}}